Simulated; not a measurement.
{"material": "amorphous Al₈₆Y₁₄ oxide", "family": "amorphous high-κ oxides", "design": {"base": "Al", "second": "Y", "second_percent": 14, "third": null, "third_percent": 0, "fourth": null, "fourth_percent": 0, "nitrogen": 0}, "nominal_atomic_percent": {"Al": 34.4, "O": 60.0, "Y": 5.6}, "method": "One cell of this glass, which learned potentials quenched from the melt and DFT then relaxed. One cell's values scatter about the glass's. Springs kept the hot anions from pairing. So fast a quench leaves more disorder than a real glass has, and the composition may really crystallise or unmix. VASP then calculated the cells in r²SCAN+rVV10 at one k-point, without spin. A cell counts as relaxed if no force is over 0.15 eV/Å. A learned potential proposes how the ions follow a strain or a field, and directions in which it slides are pinned. That can leave one cell's modulus a fifth too high. The moduli are Voigt's averages, an upper bound. Neighbours are counted within 1.32 times the cation's usual distance to its three nearest anions, and their means are over the cations. The mean bond length averages each kind of bond's median. The formation energy is from the elements' crystals and molecules, whose runs had their own cutoff and k-meshes, with no correction. The electrons' responses are plain r²SCAN's. The spectrum is of independent electrons on a finer mesh, with the empty bands raised by HSE06's shift. Tauc's line is fitted where α is 30,000 to 200,000 per cm, and no gap is given where it ends well below the cells' lowest transitions. The index is at 633 nm, from ε∞ in a finite field, with that spectrum's dispersion.", "check_against_measurements": {"summary": "Against measurements on dense films and bulk glasses of oxides and oxynitrides, this method's mean error, and its root-mean-square error in a change, were: density 1% low and 5% (45 cases); Young's modulus 18% low and 21% (29 cases); index 1% high and 3% (34 cases); dielectric constant κ 3% low and 37% (76 cases); Tauc gap 13% low and 23% (31 cases, and 1 with no value). Over amorphous materials of all sorts, they were 1% high and 2% for 50 bond lengths, and 1% high and 13% for 53 coordination numbers. No formation energy or thermal conductivity was compared.", "properties": {"density": {"bar": "met", "least_change_taken_as_resolved": "12%"}, "Young's modulus": {"bar": "missed, with an error in a change of 21% (23% among films), against a bar of 11% and 64% for predicting no change", "least_change_taken_as_resolved": "26%"}, "refractive index": {"bar": "missed, with an error in a change of 4.1% among films, against a bar of 3.5% and 19% for predicting no change", "least_change_taken_as_resolved": "7%"}, "dielectric constant κ": {"bar": "missed, with an error in a change of 37% (45% among films), against a bar of 15% and 90% for predicting no change", "least_change_taken_as_resolved": "57%"}, "Tauc gap": {"bar": "missed, with an error in a change of 23%, against a bar of 9% and 39% for predicting no change", "least_change_taken_as_resolved": "26%"}, "mean bond length": {"bar": "missed, with an error in a change of 2.7% among films, against a bar of 2% and 22% for predicting no change", "least_change_taken_as_resolved": "4%"}, "mean coordination number": {"bar": "missed, with an error in a change of 13% (15% among films), against a bar of 10% and 69% for predicting no change", "least_change_taken_as_resolved": "17%"}}}, "atoms_in_the_cell": {"Al": 34, "O": 60, "Y": 6}, "density_g_per_cm3": 3.543, "youngs_modulus_gpa": 136.696, "mean_coordination": 4.8, "mean_bond_length_angstrom": 1.907, "formation_energy_ev_per_atom": -3.324, "bulk_modulus_gpa": 107.46, "shear_modulus_gpa": 53.066, "failures": [], "structure_from_the_learned_potential": {"cubic_cell_side_angstrom": 10.422, "positions_angstrom": {"Al": [[3.169, 10.023, 7.787], [7.117, 1.983, 3.732], [5.03, 8.119, 7.012], [8.89, 0.682, 0.64], [5.537, 5.797, 5.635], [1.47, 5.691, 2.451], [5.961, 1.103, 0.561], [1.136, 4.055, 10.135], [3.876, 3.361, 1.02], [5.148, 2.765, 8.613], [4.922, 0.392, 3.346], [10.193, 2.855, 7.618], [7.378, 6.345, 7.919], [4.034, 9.246, 1.09], [2.929, 3.87, 6.835], [9.196, 9.825, 3.329], [7.307, 5.169, 3.084], [5.574, 8.68, 9.443], [9.032, 4.128, 5.121], [0.481, 8.822, 6.606], [10.419, 3.018, 2.359], [1.013, 2.478, 4.715], [2.393, 1.771, 9.02], [1.832, 0.28, 2.763], [2.491, 6.448, 5.379], [8.865, 1.056, 5.846], [7.289, 3.282, 7.121], [5.731, 0.505, 6.381], [3.612, 3.754, 4.179], [3.078, 9.357, 5.008], [0.677, 9.336, 9.569], [9.724, 6.995, 4.349], [7.755, 8.535, 5.826], [1.161, 8.249, 1.961]], "O": [[9.539, 4.345, 6.782], [0.275, 8.233, 0.457], [8.616, 1.924, 7.569], [9.406, 2.237, 1.249], [1.575, 2.859, 7.897], [3.895, 2.902, 2.698], [9.605, 9.918, 6.471], [5.993, 2.043, 7.209], [8.664, 8.41, 4.273], [7.305, 8.739, 9.895], [8.572, 5.644, 4.333], [4.41, 9.708, 6.1], [4.103, 5.076, 0.885], [2.556, 2.863, 5.307], [1.882, 5.287, 6.585], [4.639, 7.734, 0.395], [0.763, 4.375, 1.49], [4.967, 10.208, 0.008], [2.605, 5.273, 3.787], [0.519, 7.268, 5.633], [4.814, 9.153, 2.667], [5.695, 1.216, 4.676], [8.462, 7.543, 7.121], [3.972, 4.057, 8.295], [2.359, 6.979, 1.674], [0.554, 9.543, 3.177], [7.475, 1.225, 10.17], [8.651, 9.729, 1.709], [8.656, 0.922, 3.995], [5.795, 5.709, 3.808], [6.765, 3.718, 8.833], [0.012, 1.931, 5.96], [3.838, 1.29, 8.152], [4.046, 6.751, 6.298], [7.369, 10.298, 6.047], [2.364, 2.771, 0.083], [3.799, 8.488, 8.416], [5.049, 2.503, 0.014], [2.002, 9.661, 6.374], [3.168, 0.288, 3.871], [1.12, 1.824, 3.036], [5.954, 9.637, 7.905], [6.243, 7.637, 5.741], [6.161, 1.122, 2.292], [6.879, 5.096, 6.674], [8.534, 5.979, 9.267], [2.349, 9.702, 1.408], [7.682, 5.795, 1.508], [4.447, 4.319, 5.606], [9.797, 0.058, 9.71], [1.924, 0.056, 9.064], [2.851, 7.825, 4.248], [5.806, 7.033, 8.424], [0.166, 6.86, 2.835], [10.352, 3.737, 3.991], [7.466, 3.463, 2.811], [1.63, 5.566, 9.451], [0.584, 8.206, 8.232], [10.043, 3.624, 9.333], [7.812, 2.848, 5.343]], "Y": [[0.109, 6.048, 7.913], [3.771, 6.125, 9.346], [8.577, 7.564, 0.591], [8.091, 3.957, 0.03], [4.386, 6.772, 2.477], [8.051, 10.22, 8.357]]}}, "structure_relaxed_by_dft": {"cubic_cell_side_angstrom": 10.415, "positions_angstrom": {"Al": [[3.165, 10.014, 7.781], [7.113, 1.984, 3.733], [5.032, 8.113, 7.001], [8.884, 0.69, 0.639], [5.539, 5.796, 5.632], [1.478, 5.688, 2.446], [5.955, 1.102, 0.565], [1.123, 4.051, 10.137], [3.861, 3.354, 1.017], [5.148, 2.771, 8.611], [4.924, 0.385, 3.353], [10.19, 2.847, 7.616], [7.382, 6.336, 7.911], [4.037, 9.233, 1.086], [2.93, 3.865, 6.83], [9.191, 9.818, 3.323], [7.306, 5.175, 3.084], [5.572, 8.667, 9.434], [9.021, 4.126, 5.121], [0.474, 8.813, 6.597], [10.406, 3.021, 2.368], [1.014, 2.47, 4.719], [2.391, 1.769, 9.011], [1.834, 0.288, 2.757], [2.491, 6.439, 5.368], [8.848, 1.06, 5.839], [7.286, 3.281, 7.123], [5.717, 0.509, 6.377], [3.62, 3.739, 4.178], [3.068, 9.349, 5.004], [0.673, 9.335, 9.563], [9.717, 6.988, 4.343], [7.77, 8.54, 5.828], [1.165, 8.244, 1.962]], "O": [[9.539, 4.337, 6.778], [0.28, 8.239, 0.46], [8.61, 1.926, 7.568], [9.402, 2.24, 1.249], [1.575, 2.856, 7.89], [3.887, 2.885, 2.694], [9.586, 9.899, 6.441], [5.994, 2.036, 7.22], [8.66, 8.404, 4.264], [7.304, 8.739, 9.879], [8.565, 5.639, 4.331], [4.404, 9.696, 6.092], [4.093, 5.068, 0.882], [2.557, 2.857, 5.309], [1.887, 5.288, 6.582], [4.649, 7.724, 0.389], [0.756, 4.376, 1.493], [4.968, 10.199, 0.006], [2.611, 5.261, 3.781], [0.516, 7.266, 5.626], [4.822, 9.145, 2.667], [5.69, 1.226, 4.678], [8.475, 7.518, 7.104], [3.965, 4.055, 8.292], [2.365, 6.98, 1.665], [0.556, 9.543, 3.17], [7.465, 1.234, 10.166], [8.643, 9.729, 1.703], [8.641, 0.918, 3.991], [5.793, 5.708, 3.809], [6.756, 3.726, 8.83], [0.011, 1.921, 5.963], [3.831, 1.288, 8.128], [4.049, 6.748, 6.283], [7.355, 10.298, 6.046], [2.356, 2.77, 0.082], [3.794, 8.475, 8.407], [5.035, 2.493, 0.011], [1.995, 9.655, 6.371], [3.169, 0.288, 3.872], [1.112, 1.823, 3.039], [5.943, 9.621, 7.895], [6.258, 7.629, 5.747], [6.158, 1.124, 2.295], [6.881, 5.088, 6.666], [8.532, 5.973, 9.262], [2.358, 9.704, 1.407], [7.664, 5.808, 1.507], [4.447, 4.318, 5.604], [9.789, 0.069, 9.697], [1.93, 0.054, 9.068], [2.837, 7.818, 4.245], [5.807, 7.024, 8.413], [0.173, 6.853, 2.833], [10.346, 3.732, 4.002], [7.467, 3.467, 2.823], [1.618, 5.56, 9.45], [0.588, 8.207, 8.226], [10.033, 3.61, 9.329], [7.813, 2.834, 5.35]], "Y": [[0.106, 6.047, 7.902], [3.754, 6.122, 9.337], [8.573, 7.562, 0.584], [8.084, 3.962, 0.04], [4.394, 6.762, 2.468], [8.029, 10.239, 8.356]]}}, "run_times": ["melt and quench on the learned potential PET-MAD-S 1.6 (with VASP's single points, to correct its pressure), 6 runs (100 atoms): 3,550 to 8,076 s each on 4 vCPUs (AMD EPYC, Intel Xeon).", "r²SCAN+rVV10 relaxation in VASP, 6 runs (100 atoms): 163 to 367 s each on 16 vCPUs (AMD EPYC, Intel Xeon).", "r²SCAN response to a field in VASP, 4 runs (100 atoms): 595 to 1,745 s each on 16 vCPUs (AMD EPYC, Intel Xeon).", "r²SCAN+rVV10 force constants in VASP, 4 runs (100 atoms): 373 to 414 s each on 16 vCPUs (Intel Xeon).", "r²SCAN+rVV10 elastic constants in VASP, 6 runs (100 atoms): 603 to 1,161 s each on 16 vCPUs (AMD EPYC, Intel Xeon).", "HSE06 levels in VASP, 4 runs (100 atoms): 137 to 264 s each on 16 vCPUs (AMD EPYC).", "r²SCAN optical spectrum in VASP, 4 runs (100 atoms): 393 to 775 s each on 16 vCPUs (AMD EPYC, Intel Xeon)."]}